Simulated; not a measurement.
{"formula": "BaSrCu3", "space_group": "P3m1", "property": "electric field gradients and quadrupole couplings", "method": {"name": "r²SCAN+rVV10", "program": "dft", "known_error": "In our tests on 74 crystals, 83 quadrupole couplings of various elements lay typically 10% from the measured ones, and within 25% four times in five, though small ones can be far off."}, "notes": ["The gradients are for atoms at rest. Vzz is the tensor's principal value of largest size. A coupling is the size of eQVzz/h, for the isotope's tabulated quadrupole moment Q (Stone, IAEA, INDC(NDS)-0833, 2021). A site's number counts its element's sites in the structure's order."], "caution": "Some of these results are doubtful; see the notes after them.", "values": {"sites": {"Ba": {"Vzz_1e21_V_per_m2": -11.9, "asymmetry": 0.0, "isotope": "137Ba", "quadrupole_coupling_size_MHz": 67.7, "highest_NQR_line_MHz": 33.9}, "Sr": {"Vzz_1e21_V_per_m2": -3.05, "asymmetry": 0.0, "isotope": "87Sr", "quadrupole_coupling_size_MHz": 22.5, "highest_NQR_line_MHz": 3.75}, "Cu1": {"Vzz_1e21_V_per_m2": 6.04, "asymmetry": 0.0, "Vzz_axis": "along c", "isotope": "63Cu", "quadrupole_coupling_size_MHz": 32.1, "highest_NQR_line_MHz": 16.1}, "Cu2": {"Vzz_1e21_V_per_m2": 5.92, "asymmetry": 0.0, "Vzz_axis": "along c", "isotope": "63Cu", "quadrupole_coupling_size_MHz": 31.5, "highest_NQR_line_MHz": 15.8}, "Cu3": {"Vzz_1e21_V_per_m2": 4.82, "asymmetry": 0.0, "Vzz_axis": "along c", "isotope": "63Cu", "quadrupole_coupling_size_MHz": 25.7, "highest_NQR_line_MHz": 12.8}}}, "structure": {"cell": {"a": 4.225, "c": 8.982}, "sites": [["Ba", "1a", 0, 0, 0], ["Sr", "1b", "1/3", "2/3", 0.4268], ["Cu", "1a", 0, 0, 0.6607], ["Cu", "1b", "1/3", "2/3", 0.7488], ["Cu", "1c", "2/3", "1/3", 0.7001]], "relaxed_in": "r²SCAN+rVV10", "starting_structure": "a calculated one from the Open Quantum Materials Database"}, "ground_state": {"method": "r²SCAN+rVV10", "program": "dft", "energy_above_hull_meV_per_atom": 20, "magnetic_order": "none"}, "notes_on_the_results": {"notes": ["By Löwdin's projections, Cu1's d orbitals hold 9.78 electrons, and dxy + dx²−y² − (dxz + dyz)/2 − dz² is −0.01, with z along the axis of Vzz; Cu2's d orbitals hold 9.78 electrons, and dxy + dx²−y² − (dxz + dyz)/2 − dz² is −0.01, with z along the axis of Vzz; Cu3's d orbitals hold 9.79 electrons, and dxy + dx²−y² − (dxz + dyz)/2 − dz² is −0.02, with z along the axis of Vzz. These counts move charge from anions to cations, so they compare only between sites with like neighbours, and to about 0.03 electron. A positive imbalance makes Vzz more positive, but uneven p orbitals, which aren't counted, often outweigh it.", "At Ba and Sr, a coarser mesh of k-points may change the gradient by up to a quarter, or by 0.04 × 10²¹ V/m² where it is small.", "The remaining notes are on the crystal's structure and ground state.", "No moments are counted, by the atomic spheres and the net moment, but the run that gives the ground state's energy is spin-polarised, which the real crystal may not be. Its spin density's absolute value adds up to 0.11 μB per atom. Other results here may be for a state without spin."]}, "run_times": {"this_property": ["r²SCAN+rVV10 single point with electric field gradients, 2 runs (5 atoms): 13 s (1,575 k-points) and 26 s (3,087 k-points) on 16 vCPUs (AMD EPYC).", "r²SCAN+rVV10 single point (5 atoms, 882 k-points, spin-polarised): 2.9 min on 16 vCPUs (AMD EPYC).", "Together these used 56 vCPU-minutes."]}}